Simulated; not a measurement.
{"formula": "Ba(H2Se)(SeH)2", "space_group": "Pmc2_1", "property": "Bader charges", "method": {"name": "r²SCAN+rVV10, with Bader's analysis of the density", "program": "our DFT code", "known_error": "In our tests on over 100 crystals, our DFT code's and VASP's mean charges of an element differed by 0.01 e in the median, and by about 0.3 e at most, in perchlorates, where our DFT code's match a calculation with all the electrons."}, "notes": ["Sites are numbered by element in the order of the structure's list, and are given only where an element's atoms differ by 0.05 e or more.", "A Bader charge is not an oxidation state: in a salt it's usually smaller, and in an alloy it also counts how the atoms share the space.", "Our own script averages the atoms' charges, and gives any maximum of the density on a bond between two like atoms of a non-metal or metalloid to those atoms.", "The remaining notes are on the crystal's structure and ground state.", "The gap in r²SCAN+rVV10 is typically 20 to 30% too narrow, by our tests."], "caution": "The crystal's structure or ground state is in some doubt; see the notes after the results.", "structure": {"cell": {"a": 4.695, "b": 9.821, "c": 7.045}, "sites": [["Ba", "2a", 0, 0.1762, 0], ["H", "2b", 0.5, 0.1097, 0.4357], ["H", "2b", 0.5, 0.405, 0.2002], ["H", "4c", 0.2235, 0.3885, 0.5126], ["Se", "2a", 0, 0.2785, 0.5077], ["Se", "2b", 0.5, -0.021, 0.768], ["Se", "2b", 0.5, 0.4102, 0.9914]], "relaxed_in": "r²SCAN+rVV10", "starting_structure": "a calculated one from the Open Quantum Materials Database"}, "values": {"mean_charges_e": {"Ba": 1.49, "H": -0.04, "Se": -0.44}, "charges_of_unlike_sites_e": {"H1": -0.11, "H2": -0.09, "H3": 0.02, "Se1": -0.16, "Se2": -0.63, "Se3": -0.54}, "mean_basin_volumes_Å3": {"Ba": 28.5, "H": 6.8, "Se": 35.5}}, "ground_state": {"method": "r²SCAN+rVV10", "program": "our DFT code", "energy_above_hull_meV_per_atom": 8, "magnetic_order": "none"}, "notes_on_the_results": {"notes": ["The remaining notes are on the crystal's structure and ground state.", "The crystal's relaxation moved far from the starting structure."]}, "run_times": {"this_property": ["Our DFT code, r²SCAN+rVV10 single point with Bader charges (16 atoms, 120 k-points): 52 s on 4 vCPUs (Intel Xeon)."]}}